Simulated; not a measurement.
{"film": "amorphous In–W oxide (In:W = 5:1)", "defect": "an oxygen vacancy", "series": "Oxygen vacancies in amorphous In–W oxide (In:W = 5:1), from site to site", "method": "Plane-wave PAW DFT in our DFT code, at the one k-point (¼, ¼, ¼) and at the film's own fixed lattice. r²SCAN found the structures, with the middle of a smooth cutoff at 330 eV in the searches and then at 540 eV. HSE06, DD-PBE0 and HISS are single points at those structures, at 510 eV. DD-PBE0 has 1/ε∞ = 0.258 of exact exchange, by the film's calculated ε∞, and HISS is a double range-separated hybrid. An even number of electrons was relaxed without spin, and then tested for a lower magnetic state in r²SCAN, but in the hybrids' single points only at saddles with a narrow gap, and where W has about a fifth or more of r²SCAN's highest filled level. \"HSE06, relaxed\" is no single point, but has each structure converged again in HSE06. At each charge DFT relaxed starting structures about the site, and for a full shell that stayed there a learned potential proposed more. The lowest form at the site was taken, which needn't be the lowest in the cell. Where hops were searched, it then settled, step by step, into any lower minimum that it reaches with its electrons kept, either over less than 0.2 eV or, if that minimum is no hop away, by a way no higher than its lowest hop. Values are for the settled form unless they say otherwise. No search was made for single electrons on one or two W ions, which r²SCAN may not hold. A vacancy lies at that O site of the perfect film which is left over when all O are matched to those by the least movement, so it can move while trapped electrons stay on some of the same metals. An ionised one often settles at another site, and its main level then includes that move. Annealing, which wasn't done, would let an ionised one find lower sites and the glass close up further about it, and so raise its levels. Where no other start held two electrons, some moved metals or an O by 1 to 3 Å to make room for them, and how fast such a form arises is unknown. A formation energy has the Fermi level at the conduction edge, counts O from ½O₂ and H from ½H₂ at rest, and has Kumagai and Oba's correction for a charge's images. A level (q/q′) is the Fermi level at which those charges tie. Levels are counted from the same method's conduction edge in the perfect cell, with its atoms at rest, so a negative one is in the gap and a positive one in the band. That edge is at Γ, from a 2×2×2 mesh. Electrons that spread over more than a quarter of the atoms are the band's, and give no value. Atoms' shares and charges, lengths and harmonic wavenumbers are r²SCAN's. A free energy adds the ideal gas and three modes for each atom that comes or goes, and no other change in the film's vibrations or edges. To see whether the glass itself had relaxed, each full shell's form was undone, with any missing O put back in the best of up to 25 holes. A form one hop away wasn't, and may include such a gain. It's the end of one of the lowest few hops, and others may end lower. A metal counts as bonded to O and to H within 2.65 and 2.45 Å for In and 2.55 and 2.25 Å for W. A bond to O is broken or made if it passes that by 0.15 Å on both sides. Coordinates are in Å from the O, the vacant site, the H or the middle of two H.", "film's_making": "The film is modelled by 6 cubic and periodic cells of 165 atoms, with no surface and no hydrogen of their own. They're fully oxidised (In at +3, W at +6), so no cation dopes them, and they have no carriers. A learned potential cooled each from a melt, at 30 K/ps from 1,900 to 700 K, at no pressure. Its cations began mixed at random, and cells so small can't show whether they would separate. r²SCAN relaxed the cells to zero pressure, though a cube keeps a shear stress, mostly of 1 to 2 GPa, and aged them: it put a vacancy (neutral, and +2) or a proton at each O, or a hydride beside each metal atom, relaxed, undid that and relaxed again, and kept forms that were over 0.04 eV lower with no O–O or metal–metal bond. A wider search can still find lower ones. A sputtered or ALD film isn't made so, and its structure may differ.", "known_errors": "A random sample of defects was repeated, across some tens of amorphous oxides of In or Sn with various other cations. At the same structures, 34 r²SCAN levels differed in VASP by 0.03 eV, and 70 formation energies by 0.05 (root mean squares; 2 and 4% of the gap). From each method's conduction edge, 136 levels lay on average 0.53 eV higher in r²SCAN than in the RPA with G₀W₀'s edge, and 0.38 higher in HSE06 (20 and 14% of G₀W₀'s gap). DD-PBE0's and HISS's differed from the RPA's by 2 and 4% of it (root mean squares), though their gaps are 19 and 23% wider. None of those was a one-electron level, or that of a hydroxyl's own search. The following tests are of the same methods in amorphous In–Ga–Zn oxides, and not in this film. At 34 sites r²SCAN's search was repeated with twice the effort and another seed. Of their 60 forms, 49 kept their energy within 0.05 eV. Seven came out lower, by up to 0.4 eV (about 30% of r²SCAN's gap), and four higher, by up to 0.75. Forms in five compositions were relaxed again in cells eight times as large, in r²SCAN at the lower cutoff and with no new search. Some bare vacancies then gave their electrons to the band, and fell by 0.4 to 1.5 eV (30% of r²SCAN's gap or more), so the small cell can hold forms that a film wouldn't. They were all three neutral ones whose filled level lay within 0.3 eV of the conduction edge, three of 13 from there to 0.7, and seven of nine at +1 within 0.6, but none of 13 deeper forms. With electrons kept at the defect, 39 levels moved by 0.05 eV (root mean square; 4% of that gap), and 81 formation energies by 0.06, but 20 others, in which more than five atoms move over 0.5 Å, by 0.18 (15%). Where the ionised vacancy barely stays at its site, how far it settles depends on the search. ", "lab_check": "Nothing that this method gives for defects in this film has been checked against measurements. Against six measured amorphous oxides with Sn or Mg, HSE06's gaps were on average 31% too narrow, and HISS's and DD-PBE0's 12 and 15% off (root mean squares). What follows is of the same method in oxides of In, Ga and Zn alone. We found no measured thermodynamic level or formation energy of this defect in an amorphous film, so those and their trends with composition are unchecked. In crystalline ZnO, each method makes the vacancy deep, with no stable +1 charge, as is observed. Its filled level's depth there was 32% (1.0 eV) less than its absorption peak's energy in HSE06, which misses our bar of 0.8 eV, and 9 to 11% less in DD-PBE0 and HISS. With no bar set, 53 neutral vacancies' filled levels in amorphous InGaZnO₄ were compared with the mean optical depths of states in two sorts of transistor, which were put down to vacancies only by comparison with DFT. On average HSE06's were 17 and 31% too shallow, DD-PBE0's 36 and 13% too deep, and HISS's within 15%. HSE06's gap of amorphous InGaZnO₄ is 21% under measured ones, and DD-PBE0's and HISS's are 8 to 9% over.", "cell": {"atoms": "In50 W10 O105", "side_Å": 13.17, "film's_density_g/cm³": 6.73}, "site": "cell 5, site 77 (InW2), an O that was chosen at random, apart from its cell's others, but its defect then led to a lower form of the cell, in which it needn't be a typical one", "that_O_in_the_perfect_film": {"its_metals_(and_how_many_O_each_has)": "W at 1.94 Å (5 O), W at 2.01 Å (6 O), In at 2.29 Å (6 O)", "Bader_charge_e": -1.21, "electron's_potential_energy_over_the_mean_at_O_eV": -0.51, "atoms_within_3.5_Å_xyz": "O 0.00 0.00 0.00; W 1.55 0.67 0.97; W -0.87 0.51 -1.74; In -1.96 -0.28 1.16; O 0.47 2.24 0.90; O -2.07 -1.18 -0.83; O -2.22 1.46 -0.20; O 2.66 0.15 -0.32; O 1.38 -0.57 2.24; O 0.37 -0.36 -2.69; O -0.32 2.17 -1.94; O -1.14 -2.17 1.70; In -1.21 -3.12 -0.33; O -1.86 1.29 2.50; O 0.89 -3.33 -0.56"}, "cell's_gap_eV": {"r²SCAN": 1.68, "HSE06": 2.69, "DD-PBE0": 3.48, "HISS": 3.63, "HSE06, relaxed": 2.83}, "calculated_static_permittivity_in_the_correction": 15.1, "charges": [{"charge": "+2", "starting_structures": "29, of which 10 went to another place or bonding", "has_settled_at_another_O_site": {"its_metals_(and_how_many_O_each_has)": "W at 1.91 Å (5 O), In at 2.12 Å (5 O), In at 2.23 Å (6 O)", "Bader_charge_e": -1.21, "electron's_potential_energy_over_the_mean_at_O_eV": -0.05}, "from_the_chosen_site_Å": 2.46, "film's_change": {"furthest_move": "O by 2.57 Å", "move_over_0.5_Å": "6 O", "bonds_broken": "6 In–O and 1 W–O", "bonds_made": "4 In–O and 2 W–O"}, "atoms_within_3.5_Å_xyz": "O 1.42 -0.11 0.64; O -0.89 -1.36 1.14; W 0.93 -1.79 0.23; In 0.66 1.80 1.34; In -2.25 1.01 0.31; O -0.38 -2.29 -1.04; O -0.83 2.40 -0.37; O -1.18 1.15 2.12; O -0.81 -0.11 -2.73; O -2.86 -0.68 -0.72; O 2.20 -2.12 -1.01; In -1.10 -0.80 3.14; In -2.36 -2.55 0.27; O 0.96 2.48 -2.27", "formation_energy_eV": {"r²SCAN": 2.7, "HSE06": 2.76, "DD-PBE0": 3.48, "HISS": 3.67, "HSE06, relaxed": 2.81}, "of_which_the_images'_correction_in_r²SCAN_eV": 0.31, "formation_energy_at_the_chosen_site,_before_it_settles_eV": {"r²SCAN": 4.02, "HSE06": 4.1, "DD-PBE0": 4.82, "HISS": 5.13, "HSE06, relaxed": 4.11}}, {"charge": "+1", "starting_structures": "4, of which 4 gave electrons to the conduction band", "no_form": "r²SCAN found none here, and the hybrids weren't tried."}, {"charge": "0", "starting_structures": "27, of which 6 gave electrons to the conduction band", "trapped_electrons": {"of_the_highest_filled_level": "W with 4 O has 36% (and gains 0.72 e), W with 5 O has 17% (and gains 0.33 e)", "closest_of_those_metals": "W–W at 3.21 Å, against 3.63 in the perfect film"}, "film's_change": {"furthest_move": "O by 1.50 Å", "move_over_0.5_Å": "7 O and 1 In", "bonds_broken": "5 In–O and 1 W–O", "bonds_made": "5 In–O and 2 W–O"}, "atoms_within_3.5_Å_xyz": "W 1.06 0.59 0.88; W -0.79 0.61 -1.74; O 2.26 0.18 -0.37; O -0.80 1.01 1.91; O -1.93 -1.11 -0.82; In -2.22 -0.25 1.10; O 1.31 -0.67 2.14; O -2.11 1.53 -0.29; O 0.48 -0.29 -2.62; O 1.25 2.36 1.06; O -0.17 2.26 -1.86; O -1.20 -2.15 1.68; In -1.21 -3.12 -0.31; O 0.88 -3.33 -0.56", "trapped_electrons'_Kohn–Sham_level_eV": {"r²SCAN": -0.92, "HSE06": -1.54, "DD-PBE0": -2.28, "HISS": -2.18, "HSE06, relaxed": -1.59}, "formation_energy_eV": {"r²SCAN": 4.76, "HSE06": 4.49, "DD-PBE0": 4.51, "HISS": 4.77, "HSE06, relaxed": 4.53}, "a_lower_form_one_hop_away": {"hop": "the vacancy moves", "barrier_in_r²SCAN_eV": 0.88, "formation_energy_eV": {"r²SCAN": 4.28, "HSE06": 4.1, "DD-PBE0": 4.13, "HISS": 4.5, "HSE06, relaxed": 4.13}}}], "level_(+2/0)_from_the_conduction_edge_eV": {"r²SCAN": 1.03, "HSE06": 0.87, "DD-PBE0": 0.52, "HISS": 0.55, "HSE06, relaxed": 0.86}, "that_level_with_the_lower_forms_one_hop_away_eV": {"r²SCAN": 0.79, "HSE06": 0.67, "DD-PBE0": 0.32, "HISS": 0.42, "HSE06, relaxed": 0.66}, "stable_charge_at_the_conduction_edge,_before_any_hop": {"r²SCAN": "+2", "HSE06": "+2", "DD-PBE0": "+2", "HISS": "+2", "HSE06, relaxed": "+2"}, "those_methods_agree_on_it": true, "levels_with_every_charge_at_the_chosen_site_eV": {"(+2/0)": {"r²SCAN": 0.37, "HSE06": 0.2, "DD-PBE0": -0.16, "HISS": -0.18, "HSE06, relaxed": 0.21}}, "notes": ["Adding this defect and undoing it lowered the cell by 0.26 eV in r²SCAN, so the search began again from the lower cell, in which the chosen O may have moved, and all values are counted from that.", "At charge 0, the film doesn't go back once the defect is undone, but in r²SCAN stays 0.26 eV over where it began."], "note_on_the_runs": "A run of rough relaxations has up to four, with the time of all and the steps of the longest.", "run_times": ["rough r²SCAN relaxations of a search, in our DFT code, 71 runs (164 to 165 atoms): 109 to 2,693 s each on 4 vCPUs (AMD EPYC, AMD EPYC 9755, Intel Xeon).", "relaxations with a learned potential, and not DFT, 4 runs (164 atoms): 6 to 7 s each on one shared H100.", "r²SCAN relaxation and single point, in our DFT code, 7 runs (164 to 165 atoms): 231 to 867 s each on 8 vCPUs (AMD EPYC, AMD EPYC 9755, Intel Xeon).", "single points in HSE06, DD-PBE0, HISS, with the search for lower states, in our DFT code, 4 runs (164 to 165 atoms): 48 to 159 s each on one H100.", "HSE06 relaxation and single point, in our DFT code, 4 runs (164 to 165 atoms): 25 to 50 s each on one H100.", "the molecule O₂ in each method, in our DFT code (2 atoms): 322 s on 8 vCPUs (Intel Xeon).", "r²SCAN force constants by finite differences, in our DFT code (165 atoms): 238 s on 8 vCPUs (AMD EPYC).", "single points in r²SCAN, HSE06, DD-PBE0, HISS, with the search for lower states, in our DFT code (165 atoms): 141 s on one H100.", "single points in HSE06, with the search for lower states, in our DFT code (165 atoms): 40 s on one H100."]}